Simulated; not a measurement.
{"formula": "CdFe2O4", "space_group": "Fd-3m", "property": "the gap in a hybrid made for molecules, with unscreened exchange at long range", "method": {"name": "a long-range corrected hybrid, starting from the crystal as relaxed in r²SCAN+U (U = 2.5 eV on Fe)", "program": "dft", "settings": {"hybrid": "CAM-B3LYP"}, "run_in": "CAM-B3LYP", "as_run": ["The DFT code calculated the crystal as relaxed in r²SCAN+U, with no atom moved and in its magnetic order, in CAM-B3LYP, which has 19% exact exchange at short range and 65% at long range, with parameters fitted to molecules."], "in_general": "CAM-B3LYP (Yanai et al., 2004) and LC-ωPBE (Vydrov and Scuseria, 2006) lack a crystal's screening. Spin–orbit coupling and zero-point motion are left out. Allowing for those, in our tests CAM-B3LYP's gaps were 1 to 3 eV too wide in semiconductors and main-group oxides, and LC-ωPBE's 4 to 5, reaching 5 and 7 with partly filled d shells. CAM-B3LYP was within about 1 eV in alkali halides and alkaline-earth fluorides. The DFT code gives the levels and the moments. Our own scripts find the band edges, taking levels between the k-mesh's points from a like hybrid of shorter range."}, "notes": ["The DFT code calculated the crystal as relaxed in r²SCAN+U, with no atom moved and in its magnetic order, in CAM-B3LYP, which has 19% exact exchange at short range and 65% at long range, with parameters fitted to molecules."], "values": {"band_gap_by_CAM-B3LYP_in_eV": 6.52}, "structure": {"origin_choice": 2, "cell": {"a": 8.733}, "sites": [["Cd", "8a", 0.125, 0.125, 0.125], ["Fe", "16d", 0.5, 0.5, 0.5], ["O", "32e", 0.2673, 0.2673, 0.2673]], "relaxed_in": "r²SCAN+U (U = 2.5 eV on Fe)", "starting_structure": "a calculated one from the Materials Project"}, "notes_on_the_results": {"notes": ["Band gap (CAM-B3LYP): 6.52 eV, indirect. The least direct gap is 6.56 eV. That is in the zone of the magnetic cell, which is twice as large as the crystal's primitive cell and folds its bands. r²SCAN+U's own gap is 2.40 eV, and its least direct gap is 2.45 eV.", "Moments in CAM-B3LYP: Fe 4.07 (4.02 before) μB, with a net moment of 0.00 μB per formula unit."]}, "run_times": {"this_calculation": ["CAM-B3LYP single point (28 atoms, 32 k-points, spin-polarised): 12 min on 16 vCPUs (Intel Xeon).", "The DFT code, double-range-separated hybrid single point with band energies (28 atoms, 32 k-points, bands at 3 k-points, spin-polarised): 10 min on 16 vCPUs (Intel Xeon).", "Together these used 6.0 vCPU-hours."]}}